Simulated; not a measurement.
{"formula": "Y4Nb2Zn3C3", "space_group": "C2/c", "property": "orbital make-up of the electronic states", "method": {"name": "r²SCAN, with Löwdin's projections of the states", "program": "our DFT code", "known_error": "In our tests on 61 crystals, our DFT code and VASP agreed within 0.05 eV on a centre and 1 point on a share nine times in ten, but another choice of orbitals often changes a share by 10 to 60% of itself, and typically moves a centre by 0.1 eV, or by 0.3 for an early metal's d and 0.7 for a metal's p."}, "notes": ["Our DFT code projects the states on free atoms' orbitals, made orthogonal by Löwdin's method, and our own script averages over energy, so counts and shares are approximate.", "A shell's centre is the mean energy of the middle 80% of its filled states, over all its element's atoms, and its marks are the means around their 10% and 90% points. Its count includes its share of the bonds, so a formally empty shell has one too.", "In our tests against measurement (in arXiv:1505.05245 and arXiv:2007.11150), r²SCAN put the d states of Zn and Cd 1.6 to 3.2 eV too high.", "Energies are from the Fermi level, and states are counted down to −17 eV. A shell may have gaps between its marks, so its centre is a mean and needn't be a level. Weight in a distant band can pull a mark far out, and the centre too.", "Densities of states are of both spins, and are converged to about 5%, except beside narrow peaks and in dips. Those at the Fermi level are averaged over about 0.1 eV, so beside a steep edge they take in its tail.", "The rest of the states lies in shells that aren't named, such as most elements' outer s, or in no orbital, as between the atoms. Most metals' empty p shells aren't projected on, so their neighbours' counts and shares take in part of that weight.", "The d shell of Y is wide enough to take in part of the neighbours' states, so its weight in the filled states and at the Fermi level can be too high."], "values": {"filled_shells": {"Y 4d": {"electrons_per_atom": 2.1, "centre_eV": -1.97, "lower_mark_eV": null, "upper_mark_eV": -0.3}, "Nb 4d": {"electrons_per_atom": 4.1, "centre_eV": -2.51, "lower_mark_eV": null, "upper_mark_eV": -0.4}, "Zn 3d": {"electrons_per_atom": 9.9, "centre_eV": -7.06, "lower_mark_eV": -7.5, "upper_mark_eV": -6.8}, "C 2p": {"electrons_per_atom": 3.3, "centre_eV": -2.85, "lower_mark_eV": -4.0, "upper_mark_eV": -1.7}}, "states_at_the_fermi_level_per_eV_per_atom": 0.5, "mean_states_per_eV_per_atom_in_ranges_from_the_fermi_level": {"−1.5 to 0 eV": 0.56, "−0.3 to 0 eV": 0.67, "0 to 0.3 eV": 0.48, "0 to 1.5 eV": 0.43}, "shares_at_the_fermi_level_percent": {"Y 4d": 44, "Nb 4d": 27, "C 2p": 8, "Zn 3d": 1, "the rest": 21}, "states_at_the_fermi_level_per_eV_per_atom_of_its_element": {"Y 4d": 0.66, "Nb 4d": 0.8, "Zn 3d": 0.011, "C 2p": 0.15}}, "structure": {"cell": {"a": 10.361, "b": 5.986, "c": 14.624, "beta": 105.01}, "sites": [["Y", "8f", 0.1218, 0.0704, 0.1056], ["Y", "8f", 0.2053, 0.0906, 0.3945], ["Nb", "8f", 0.0654, 0.4087, 0.9297], ["Zn", "4e", 0, 0.826, 0.25], ["Zn", "8f", 0.1185, 0.4642, 0.2476], ["C", "4c", 0.25, 0.25, 0], ["C", "8f", 0.0733, 0.2801, 0.5002]], "relaxed_in": "r²SCAN", "starting_structure": "a calculated one from the Open Quantum Materials Database"}, "ground_state": {"method": "r²SCAN", "program": "our DFT code", "energy_above_hull_meV_per_atom": 65, "magnetic_order": "none"}, "notes_on_the_results": {"notes": ["Part of Y 4d lies far down, among the s bands, which pull its lower mark down to −6.8 eV, so that isn't given as a value.", "Part of Nb 4d lies far down, among the s bands, which pull its lower mark down to −7.0 eV, so that isn't given as a value.", "Within 1.5 eV of the Fermi level the density of states, per eV and atom and averaged over about 0.1 eV, is highest (0.91) at −0.60 eV. It stays above half of that from −1.08 to +0.28 eV. Within 1.5 eV of the Fermi level it is lowest (0.006) at the lower end of that range."]}, "run_times": {"this_property": ["Our DFT code, r²SCAN single point with density of states (24 atoms, 7×7×7 k-mesh, 13×13×13 k-mesh for the density of states): 8.9 min on 16 vCPUs (Intel Xeon)."]}}